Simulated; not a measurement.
{"formula": "Rb4AgCu3F12", "space_group": "I4/mmm", "property": "band gap", "method": {"name": "HSE06, without phonons or spin–orbit coupling", "program": "dft", "known_error": "In our tests on 44 magnetic insulators of 3d metals, HSE06 missed the measured gap, mostly an edge of absorption, by 0.7 eV on average, and was usually too wide."}, "notes": ["HSE06 can hold up moments and open a false gap in a compound of more than divalent copper that is really a metal.", "The remaining notes are on the crystal's structure and ground state.", "r²SCAN can choose the wrong magnetic order, or give one to a crystal that really has none."], "caution": "The crystal's structure or ground state is in some doubt; see the notes after the results.", "values": {"band_gap_eV": 0.46, "gap_type": null, "least_direct_gap_eV": null}, "structure": {"cell": {"a": 8.437, "c": 8.184}, "sites": [["Rb", "8f", 0.25, 0.25, 0.25], ["Ag", "2a", 0, 0, 0], ["Cu", "2b", 0, 0, 0.5], ["Cu", "4c", 0, 0.5, 0], ["F", "4d", 0, 0.5, 0.25], ["F", "4e", 0, 0, 0.2665], ["F", "8i", 0.2801, 0, 0], ["F", "8j", 0.2672, 0.5, 0]], "relaxed_in": "r²SCAN", "starting_structure": "a calculated one from the Alexandria database"}, "ground_state": {"method": "r²SCAN", "program": "dft", "energy_above_hull_meV_per_atom": 5, "band_gap_eV": 0.46, "magnetic_order": "antiferromagnetic"}, "notes_on_the_results": {"notes": ["Whether the gap is direct is left open, since the calculated cell, of 40 atoms, is nearly 8 copies of a smaller one, whose bands it folds together.", "The remaining notes are on the crystal's structure and ground state.", "The crystal's relaxation began in space group Im-3m with 20 atoms in the primitive cell, and didn't keep that symmetry.", "Against the structure on which the magnetic orders were first compared, the lowest one's relaxation strains the crystal by up to 1.8% and shifts atoms by up to 0.14 Å."]}, "run_times": {"this_property": ["HSE06 single point with band energies, 2 runs (40 atoms, 3×3×3 k-mesh, bands at 6 k-points, spin-polarised): 91 s to 1.9 min each on 32 vCPUs (Intel Xeon).", "PBEsol+U single point, 6 runs (40 atoms, 4 k-points, spin-polarised): 25 to 40 s each on 4 vCPUs (Intel Xeon), summing to 3.4 min.", "PBEsol+U search for the lowest filling of the orbitals (40 atoms, 4 k-points, spin-polarised, light settings): 59 s on 4 vCPUs (Intel Xeon).", "Together these used 2.1 vCPU-hours."]}}